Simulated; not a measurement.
{"formula": "Cs2Rb3Cl5", "space_group": "C2/m", "property": "electric field gradients and quadrupole couplings", "method": {"name": "r²SCAN+rVV10", "program": "dft", "known_error": "In our tests on 74 crystals, 83 quadrupole couplings of various elements lay typically 10% from the measured ones, and within 25% four times in five, though small ones can be far off."}, "notes": ["The gradients are for atoms at rest. Vzz is the tensor's principal value of largest size. A coupling is the size of eQVzz/h, for the isotope's tabulated quadrupole moment Q (Stone, IAEA, INDC(NDS)-0833, 2021). A site's number counts its element's sites in the structure's order.", "The remaining notes are on the crystal's structure and ground state.", "The gap of a halide in r²SCAN+rVV10 is typically 25 to 35% too narrow, by our tests."], "caution": "Some of these results are doubtful; see the notes after them.", "values": {"sites": {"Cs": {"Vzz_1e21_V_per_m2": -0.51, "asymmetry": 0.9, "isotope": "133Cs", "quadrupole_coupling_size_MHz": 0.042, "highest_NQR_line_MHz": 0.008}, "Rb1": {"Vzz_1e21_V_per_m2": -2.1, "asymmetry": 0.05, "isotope": "87Rb", "quadrupole_coupling_size_MHz": 6.79, "highest_NQR_line_MHz": 3.4}, "Rb2": {"Vzz_1e21_V_per_m2": 5.44, "asymmetry": 0.44, "isotope": "87Rb", "quadrupole_coupling_size_MHz": 17.6, "highest_NQR_line_MHz": 9.06}, "Cl1": {"Vzz_1e21_V_per_m2": -0.98, "asymmetry": 0.81, "Vzz_axis": "at 28° to its shortest bond (to Rb)", "isotope": "35Cl", "quadrupole_coupling_size_MHz": 1.95, "highest_NQR_line_MHz": 1.07}, "Cl2": {"Vzz_1e21_V_per_m2": 0.39, "asymmetry": 0.08, "Vzz_axis": "at 48° to its shortest bond (to Rb)", "isotope": "35Cl", "quadrupole_coupling_size_MHz": 0.764, "highest_NQR_line_MHz": 0.382}, "Cl3": {"Vzz_1e21_V_per_m2": 0.43, "asymmetry": 0.61, "Vzz_axis": "at 58° to its shortest bond (to Rb)", "isotope": "35Cl", "quadrupole_coupling_size_MHz": 0.857, "highest_NQR_line_MHz": 0.454}}}, "structure": {"cell": {"a": 17.047, "b": 4.549, "c": 12.175, "beta": 126.64}, "sites": [["Cs", "4i", 0.1709, 0, 0.7696], ["Rb", "2a", 0, 0, 0], ["Rb", "4i", 0.3865, 0, 0.6259], ["Cl", "2d", 0, 0.5, 0.5], ["Cl", "4i", 0.2068, 0, 0.3043], ["Cl", "4i", 0.4037, 0, 0.0841]], "relaxed_in": "r²SCAN+rVV10", "starting_structure": "a calculated one from the Alexandria database"}, "ground_state": {"method": "r²SCAN+rVV10", "program": "dft", "energy_above_hull_meV_per_atom": 54, "magnetic_order": "none"}, "notes_on_the_results": {"notes": ["By Löwdin's projections, Cl1's p orbital along the axis of Vzz holds 1.91 electrons, and the two across it 1.87 each on average; Cl2's p orbital along the axis of Vzz holds 1.90 electrons, and the two across it 1.91 each on average; Cl3's p orbital along the axis of Vzz holds 1.89 electrons, and the two across it 1.89 each on average. These counts move charge from anions to cations, so they compare only between sites with like neighbours, and to about 0.03 electron. In our tests an imbalance of under 0.2 electron followed the gradient poorly.", "Where the asymmetry is near 1, Vzz's sign and axis say little."]}, "run_times": {"this_property": ["r²SCAN+rVV10 single point with electric field gradients (10 atoms, 120 k-points): 11 s on 16 vCPUs (Intel Xeon).", "r²SCAN+rVV10 single point (10 atoms, 120 k-points): 10 s on 16 vCPUs (Intel Xeon).", "Together these used 5.6 vCPU-minutes."]}}